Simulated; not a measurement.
{"formula": "Sc5HfC4", "space_group": "C2/m", "property": "magnetic ground state among collinear orders", "method": {"name": "r²SCAN", "program": "dft", "known_error": "On metals with no moment on V to Ni or in an f shell in our tests, it told rightly whether a magnet has a net moment or is an antiferromagnet in 4 of 7, gave moments to 7 of 18 that have no magnetic order, and made weak magnets' moments several times too large. Its competing phases and elements may have used any of our builds. Put on one zero, their energies agreed within 0.13 meV per atom in nine of ten, but about one magnetic run in fifty ended in another state."}, "notes": ["The moments are spins alone, and a site's is that within a sphere whose radius is about 0.4 of its atom's shortest bond.", "A label such as Sc1 counts that element's sites, in the structure's order.", "The values with spin–orbit coupling rest on a further run, with no atom moved and the spins started along c. All the others leave it out.", "r²SCAN can give a metal moments that are too large, or that the real one lacks, and can choose the wrong order."], "caution": "Some of these results are doubtful; see the notes after them.", "structure": {"cell": {"a": 14.425, "b": 3.318, "c": 6.661, "beta": 102.85}, "sites": [["Sc", "2a", 0, 0, 0], ["Sc", "4i", 0.3327, 0, 0.6442], ["Sc", "4i", 0.3413, 0, 0.1918], ["Hf", "2c", 0, 0, 0.5], ["C", "4i", 0.1667, 0, 0.587], ["C", "4i", 0.4993, 0, 0.752]], "relaxed_in": "r²SCAN", "starting_structure": "a calculated one from the Alexandria database"}, "values": {"magnetic_order": "ferromagnetic", "kind_of_order_is_decided_in_this_method": false, "net_moment_μB_per_formula_unit": 1.08, "magnetisation_T": 0.081, "site_moments_μB": {"Sc1": 0.09, "Sc2": 0.04, "Sc3": 0.03}, "spin_polarisation_at_fermi_level_percent": -33, "with_spin_orbit": {"net_spin_moment_μB_per_formula_unit": 1.09}, "without_it_on_the_same_k_points": {"net_spin_moment_μB_per_formula_unit": 1.1}, "list_of_orders": [{"order": "parallel spins", "energy_meV_per_magnetic_atom": 0}, {"order": "no moments", "energy_meV_per_magnetic_atom": 132}]}, "ground_state": {"method": "r²SCAN", "program": "dft", "energy_above_hull_meV_per_atom": 20}, "notes_on_the_results": {"notes": ["A rougher run with slight opposed spins ended close enough in energy to parallel spins that those may not be the lowest, so the kind of order isn't decided.", "By their coarse meshes of k-points, the list's energies can be several meV off.", "The polarisation is averaged over about 0.1 eV, and is negative since it favours the minority spin.", "This is the lowest state found from six collinear starts. The list's distances and energies, per magnetic atom, are from rougher runs with fewer k-points, on the structure relaxed from parallel spins. With the two compared states relaxed and with the full k-points, the best other state lies 122 meV per magnetic atom higher. Most of the moment lies outside the spheres of the atoms that count as magnetic, so these energies aren't couplings between those atoms' spins. One rougher run, whose opposed spins are slight within the atomic spheres, ended 49 meV per magnetic atom above parallel spins, and isn't counted among the other states. So parallel spins may lead by less or not at all. The atoms that count as magnetic here are 1/5 of the Sc."]}}